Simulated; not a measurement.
{"formula": "Mg2HgCdS4", "space_group": "I-42m", "property": "surface energy and band edges", "of": {"face": "(1 0 2)", "termination": "Mg2HgCdS4, with Mg2HgCdS4 at 2.04 Å beneath it as cut"}, "method": {"name": "r²SCAN on a slab, with HSE06 for the band edges that are marked so", "program": "dft", "known_error": "In our tests on ten faces, ionisation energies were on average 0.4 eV off in HSE06 and 0.8 in r²SCAN, and up to 1.1 and 1.7 too low (MgO), and seven faces' affinities 0.3 and 0.4 eV off on average, and up to 0.9 and 1.2; the surface energy is untested."}, "notes": ["Those differ slightly, which adds to the error of any difference between the runs, and can by itself fail a check.", "The cut breaks 4.2 Mg–S (2.45 Å), 2.1 Cd–S (2.54 Å) and 2.1 Hg–S (2.57 Å) bonds per nm², for the two new faces together.", "The slab is bare and stoichiometric. A learned potential (PET-OMat) chose its cut and starting positions, from which r²SCAN relaxed it, with its middle held. A reconstruction may have been missed.", "The values leave out spin–orbit coupling.", "The remaining notes are on the crystal's structure and ground state.", "The gap in r²SCAN is typically 20 to 30% too narrow, by our tests."], "values": {"surface_energy_J_per_m2": 0.51, "ionisation_energy_eV": 6.39, "electron_affinity_eV": 4.36, "ionisation_energy_hse06_eV": 6.77, "electron_affinity_hse06_eV": 4.19, "gap_at_face_eV": 2.03, "tensile_surface_stress_averaged_over_directions_N_per_m": 0.1, "outer_atoms_move_out_from_slab_middle_A": {"S": 0.13, "Mg": -0.43, "Cd": -0.42, "Hg": -0.44}}, "structure": {"cell": {"a": 5.799, "c": 11.475}, "sites": [["Mg", "4d", 0, 0.5, 0.25], ["Hg", "2a", 0, 0, 0], ["Cd", "2b", 0, 0, 0.5], ["S", "8i", 0.2479, 0.2479, 0.3673]], "relaxed_in": "r²SCAN", "starting_structure": "a calculated one from the Alexandria database", "slab": {"atoms": 72, "thickness_A": 18.4, "surface_cell": {"a": 5.8, "b": 16.32, "gamma": 90.0}}}, "ground_state": {"method": "r²SCAN", "program": "dft", "energy_above_hull_meV_per_atom": 27, "magnetic_order": "none"}, "run_times": {"this_property": ["The learned potential PET-OMat, first guess at the structure, which DFT may not use (8 atoms): 13 s on 4 vCPUs (AMD EPYC).", "The learned potential PET-OMat, screening and relaxations of candidate slabs, 3 runs (at most 128 atoms): from 43 s (1 face) to 4.2 min (13 faces) on 16 vCPUs, summing to 5.7 min.", "r²SCAN relaxation in a fixed cell, 5 runs (cell with vacuum): from 17 s (24 atoms, 9 k-points, 4 steps) to 56 s (72 atoms, 3 k-points, 5 steps) on 16 vCPUs (AMD EPYC), summing to 2.5 min.", "r²SCAN single point, 7 runs: from 20 s (40 atoms, 9 k-points, cell with vacuum) to 1.7 min (64 atoms, 49 k-points, cell with vacuum) on 16 vCPUs, summing to 5.7 min.", "r²SCAN single point, 7 runs: from 9 s (8 atoms, 54 k-points) to 48 s (48 atoms, 3 k-points, cell with vacuum) on 4 vCPUs (AMD EPYC), summing to 3.0 min.", "r²SCAN single point with band energies, 2 runs (cell with vacuum): 46 s (40 atoms, 9 k-points, bands at 13 k-points) and 2.5 min (72 atoms, 8 k-points, bands at 18 k-points) on 16 vCPUs (AMD EPYC).", "r²SCAN single point with band energies, 2 runs (8 atoms, bands at 1 k-point): 6 s (32 k-points) and 10 s (75 k-points) on 4 vCPUs (AMD EPYC).", "HSE06 single point with band energies (8 atoms, 75 k-points, bands at 1 k-point): 32 s on 16 vCPUs (AMD EPYC).", "HSE06 single point, 3 runs (cell with vacuum): from 2.8 min (24 atoms, 4 k-points) to 38 min (48 atoms, 3 k-points) on 16 vCPUs (AMD EPYC), summing to 64 min.", "r²SCAN relaxation in a fixed cell, 2 runs (4 k-points, cell with vacuum): 3.7 min (64 atoms, 6 steps) and 3.8 min (48 atoms, 7 steps) on 16 vCPUs (AMD EPYC).", "r²SCAN single point, 2 runs (9 k-points, cell with vacuum): 50 s (48 atoms) and 1.7 min (64 atoms) on 16 vCPUs (AMD EPYC).", "r²SCAN single point (48 atoms, 4 k-points, cell with vacuum): 1.7 min on 4 vCPUs (AMD EPYC).", "r²SCAN single point with band energies (64 atoms, 9 k-points, bands at 16 k-points, cell with vacuum): 6.4 min on 16 vCPUs (AMD EPYC).", "Together these used 27 vCPU-hours.", "These runs were for 4 cuts of its faces together."]}}